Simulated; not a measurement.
{"formula": "CaCd", "space_group": "Pm-3m", "property": "optical response and colour of a metal", "method": {"name": "r²SCAN", "program": "dft", "known_error": "In our tests on 21 metals, its reflectance near 633 nm missed the measured one by 4 percentage points in the median, but by 19 to 28 in copper, TiN and AuAl₂, and in an earlier test by 38 in VN."}, "notes": ["The spectrum is that of independent particles, without local fields or spin–orbit coupling. The free electrons' damping isn't calculated, but taken as 0.1 eV. The transitions between bands are smeared by 0.1 eV, and their lifetimes, which would smooth peaks and dips, are left out.", "A reflectance is a flat surface's at normal incidence, and the colour is that of its mirror reflection in daylight. They and ε are means over polarisations. The film is free-standing and has that mean ε, and the sunlight is AM1.5G. The sphere is far smaller than the wavelength, and a value for a range is a mean over photon energy. The dip is the lowest clear local minimum from 390 to 750 nm, and its place is only rough.", "The lowest plasmon is taken as the first energy at which ε₁ rises through zero with an ε₂ under 2, or under 5 if that zero is sharp. The strongest peak of energy loss can lie far higher. Over 8 eV ε₁ often grazes zero, so the plasmon can be many eV wide, and another zero could have counted. Its energy hasn't been tested against measurement."], "caution": "The crystal's structure or ground state is in some doubt; see the notes after the results.", "structure": {"cell": {"a": 3.818}, "sites": [["Ca", "1a", 0, 0, 0], ["Cd", "1b", 0.5, 0.5, 0.5]], "relaxed_in": "r²SCAN", "starting_structure": "a calculated one from the Materials Project"}, "values": {"unscreened_plasma_energy_of_free_electrons_eV": 6.47, "lowest_plasmon_eV": 8.65, "interband_onset_eV": null, "reflectance_percent": {"450 nm": 56, "550 nm": 52, "633 nm": 33, "650 nm": 35}, "permittivity_at_633_nm": {"ε1": 0.6, "ε2": 6.5}, "dip_in_reflectance": {"wavelength_nm": 640, "reflectance_percent": 33}, "interband_ε2": {"0.5 eV": 8.1, "0.75 eV": 3.1, "1 eV": 2.9, "1.25 eV": 2.7, "1.5 eV": 2.7, "2 eV": 7.5, "3 eV": 5.5, "5 eV": 2.5}, "colour_CIELAB": {"L*": 75, "a*": -10, "b*": -7, "C*": 12}, "sunlight_absorbed_by_an_opaque_piece_percent": 30, "daylight_through_a_10_nm_film_percent": 38, "absorption_of_a_small_sphere_in_water_um2_per_um3": {"400 to 700 nm": 34, "700 to 1350 nm": 8.2}, "mean_interband_ε2_from_800_to_2500_nm": 3.3}, "ground_state": {"method": "r²SCAN", "program": "dft", "energy_above_hull_meV_per_atom": 0, "magnetic_order": "none"}, "notes_on_the_results": {"notes": ["The mean ε₁ first rises through zero at 1.93 eV, but with an ε₂ of 5.8 that is too damped to count as a plasmon. The lowest zero that is sharp, or has little loss, is the plasmon at 8.65 eV.", "Up to 8 eV, the mean ε₂ of the transitions between bands has local peaks of 12 at 2.2 eV, 2.6 at 5.9 eV and 3.4 at 6.8 eV. It is already over 1 at 0.3 eV, the lowest energy that is looked at, so no onset is given. A clear window, in which it stays under 1 just above the plasmon, is looked for only where the plasmon lies under 5 eV.", "Between 0.5 and 5 eV, a small sphere of it in water absorbs with its most prominent peak at 1.81 eV, where its cross-section for each volume is 50 μm² per μm³ and ε is −3.7 + 3.9i. By 5 eV that cross-section has risen further, to 172. The sphere's plasmon needs ε₁ near −3.5 and a small ε₂.", "The remaining notes are on the crystal's structure and ground state.", "Learned potentials relaxed some other structures of this formula and put them higher, and DFT didn't calculate them, so one may still be lower."]}, "run_times": {"this_property": ["r²SCAN single point with independent-particle optics (2 atoms, 1,024 k-points, 21 empty bands): 20 s on 4 vCPUs (AMD EPYC)."]}}